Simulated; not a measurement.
{"formula": "Sr3Sc(BO3)3", "space_group": "R-3", "property": "shifts of the vibrations at Γ with pressure", "method": {"name": "harmonic modes at Γ, from force constants by perturbation theory in r²SCAN, in cells with 2% less and more volume, with the shape and atoms relaxed", "program": "The DFT code, with our own scripts for the modes and their slopes", "known_error": "In our tests on 14 insulators without moments, half of 62 measured slopes, all under 10 cm⁻¹ per GPa, were met within 0.4, and nine in ten within 1.1."}, "notes": ["A Grüneisen parameter is −d ln ν/d ln V, and a slope is that times the frequency over the bulk modulus, both at zero pressure and 0 K.", "In our tests, two codes' Grüneisen parameters differed by up to 0.15 for lines above 170 cm⁻¹, and mostly by up to 0.4 for those from 90 to 150, and none under 90 was compared. For a line near 90 cm⁻¹ that pressure softens fast, they were −5.9 and −4.4.", "Polar modes are taken at their transverse frequencies.", "The remaining notes are on the crystal's structure and ground state.", "The gap in r²SCAN is typically 20 to 30% too narrow, by our tests."], "structure": {"cell": {"a": 12.119, "c": 9.193}, "sites": [["Sr", "18f", 0.0404, 0.4709, 0.3088], ["Sc", "3a", 0, 0, 0], ["Sc", "3b", 0, 0, 0.5], ["B", "18f", 0.0569, 0.1931, 0.2333], ["O", "18f", 0.006, 0.2646, 0.1857], ["O", "18f", 0.0338, 0.8788, 0.1394], ["O", "18f", 0.0526, 0.1645, 0.3799]], "relaxed_in": "r²SCAN", "starting_structure": "a measured one from the Crystallography Open Database"}, "values": {"highest_mode_slope_cm-1_per_GPa": 6.6, "highest_mode_gruneisen_parameter": 0.44, "least_gruneisen_parameter_of_modes_from_50_cm-1": -0.09, "modes": [{"frequency_cm-1": 99, "symmetry": "Ag", "allowed_in": "Raman", "gruneisen_parameter": 2.3, "slope_cm-1_per_GPa": 2.6, "kinetic_energy_and_motion": "Sr 95%"}, {"frequency_cm-1": 106, "symmetry": "Eg", "allowed_in": "Raman", "gruneisen_parameter": 2.3, "slope_cm-1_per_GPa": 2.8, "kinetic_energy_and_motion": "Sr 96%"}, {"frequency_cm-1": 106, "symmetry": "Eu", "allowed_in": "infrared", "gruneisen_parameter": 1.4, "slope_cm-1_per_GPa": 1.8, "kinetic_energy_and_motion": "Sr 90%"}, {"frequency_cm-1": 107, "symmetry": "Au", "allowed_in": "infrared", "gruneisen_parameter": 2.9, "slope_cm-1_per_GPa": 3.6, "kinetic_energy_and_motion": "Sr 88%"}, {"frequency_cm-1": 115, "symmetry": "Ag", "allowed_in": "Raman", "gruneisen_parameter": 2.7, "slope_cm-1_per_GPa": 3.6, "kinetic_energy_and_motion": "Sr 81%, O 18%"}, {"frequency_cm-1": 125, "symmetry": "Eu", "allowed_in": "infrared", "gruneisen_parameter": 2.9, "slope_cm-1_per_GPa": 4.1, "kinetic_energy_and_motion": "Sr 76%, O 15%"}, {"frequency_cm-1": 129, "symmetry": "Au", "allowed_in": "infrared", "gruneisen_parameter": 3.7, "slope_cm-1_per_GPa": 5.5, "kinetic_energy_and_motion": "Sr 43%, O 43%"}, {"frequency_cm-1": 133, "symmetry": "Eg", "allowed_in": "Raman", "gruneisen_parameter": 2.3, "slope_cm-1_per_GPa": 3.5, "kinetic_energy_and_motion": "Sr 86%"}, {"frequency_cm-1": 140, "symmetry": "Ag", "allowed_in": "Raman", "gruneisen_parameter": 3.0, "slope_cm-1_per_GPa": 4.8, "kinetic_energy_and_motion": "O 84%"}, {"frequency_cm-1": 156, "symmetry": "Ag", "allowed_in": "Raman", "gruneisen_parameter": 1.5, "slope_cm-1_per_GPa": 2.8, "kinetic_energy_and_motion": "Sr 93%"}, {"frequency_cm-1": 158, "symmetry": "Au", "allowed_in": "infrared", "gruneisen_parameter": 2.0, "slope_cm-1_per_GPa": 3.6, "kinetic_energy_and_motion": "Sr 68%"}, {"frequency_cm-1": 162, "symmetry": "Eg", "allowed_in": "Raman", "gruneisen_parameter": 1.4, "slope_cm-1_per_GPa": 2.6, "kinetic_energy_and_motion": "Sr 80%, O 18%"}, {"frequency_cm-1": 165, "symmetry": "Eu", "allowed_in": "infrared", "gruneisen_parameter": 2.2, "slope_cm-1_per_GPa": 4.1, "kinetic_energy_and_motion": "O 71%, Sc 16%; turns BO₃ groups"}, {"frequency_cm-1": 174, "symmetry": "Au", "allowed_in": "infrared", "gruneisen_parameter": 1.52, "slope_cm-1_per_GPa": 3.0, "kinetic_energy_and_motion": "O 66%, Sr 17%"}, {"frequency_cm-1": 180, "symmetry": "Eu", "allowed_in": "infrared", "gruneisen_parameter": 1.62, "slope_cm-1_per_GPa": 3.3, "kinetic_energy_and_motion": "O 50%, Sr 33%"}, {"frequency_cm-1": 192, "symmetry": "Eg", "allowed_in": "Raman", "gruneisen_parameter": 1.81, "slope_cm-1_per_GPa": 4.0, "kinetic_energy_and_motion": "O 74%, Sr 19%"}, {"frequency_cm-1": 197, "symmetry": "Ag", "allowed_in": "Raman", "gruneisen_parameter": 2.77, "slope_cm-1_per_GPa": 6.3, "kinetic_energy_and_motion": "O 81%; shifts BO₃ groups"}, {"frequency_cm-1": 207, "symmetry": "Eg", "allowed_in": "Raman", "gruneisen_parameter": 1.39, "slope_cm-1_per_GPa": 3.3, "kinetic_energy_and_motion": "O 87%"}, {"frequency_cm-1": 213, "symmetry": "Eu", "allowed_in": "infrared", "gruneisen_parameter": 1.82, "slope_cm-1_per_GPa": 4.5, "kinetic_energy_and_motion": "O 69%, Sr 18%; shifts BO₃ groups"}, {"frequency_cm-1": 217, "symmetry": "Au", "allowed_in": "infrared", "gruneisen_parameter": 2.31, "slope_cm-1_per_GPa": 5.8, "kinetic_energy_and_motion": "O 83%"}, {"frequency_cm-1": 227, "symmetry": "Eu", "allowed_in": "infrared", "gruneisen_parameter": 1.54, "slope_cm-1_per_GPa": 4.0, "kinetic_energy_and_motion": "O 69%, Sc 24%; turns BO₃ groups"}, {"frequency_cm-1": 235, "symmetry": "Eg", "allowed_in": "Raman", "gruneisen_parameter": 1.42, "slope_cm-1_per_GPa": 3.9, "kinetic_energy_and_motion": "O 83%"}, {"frequency_cm-1": 238, "symmetry": "Au", "allowed_in": "infrared", "gruneisen_parameter": 0.82, "slope_cm-1_per_GPa": 2.3, "kinetic_energy_and_motion": "O 59%, Sc 17%; shifts BO₃ groups"}, {"frequency_cm-1": 245, "symmetry": "Eu", "allowed_in": "infrared", "gruneisen_parameter": 1.23, "slope_cm-1_per_GPa": 3.5, "kinetic_energy_and_motion": "O 73%, Sc 19%"}, {"frequency_cm-1": 246, "symmetry": "Ag", "allowed_in": "Raman", "gruneisen_parameter": 1.84, "slope_cm-1_per_GPa": 5.2, "kinetic_energy_and_motion": "O 86%"}, {"frequency_cm-1": 271, "symmetry": "Ag", "allowed_in": "Raman", "gruneisen_parameter": 1.18, "slope_cm-1_per_GPa": 3.7, "kinetic_energy_and_motion": "O 83%; shifts BO₃ groups"}, {"frequency_cm-1": 273, "symmetry": "Au", "allowed_in": "infrared", "gruneisen_parameter": 0.88, "slope_cm-1_per_GPa": 2.8, "kinetic_energy_and_motion": "O 73%, Sc 23%; turns BO₃ groups"}, {"frequency_cm-1": 285, "symmetry": "Eg", "allowed_in": "Raman", "gruneisen_parameter": 1.48, "slope_cm-1_per_GPa": 4.8, "kinetic_energy_and_motion": "O 86%; shifts BO₃ groups"}, {"frequency_cm-1": 290, "symmetry": "Eu", "allowed_in": "infrared", "gruneisen_parameter": 0.95, "slope_cm-1_per_GPa": 3.2, "kinetic_energy_and_motion": "O 63%, Sc 20%"}, {"frequency_cm-1": 301, "symmetry": "Au", "allowed_in": "infrared", "gruneisen_parameter": 0.95, "slope_cm-1_per_GPa": 3.3, "kinetic_energy_and_motion": "Sc 56%, O 40%"}, {"frequency_cm-1": 305, "symmetry": "Eg", "allowed_in": "Raman", "gruneisen_parameter": 1.25, "slope_cm-1_per_GPa": 4.4, "kinetic_energy_and_motion": "O 86%; shifts BO₃ groups"}, {"frequency_cm-1": 324, "symmetry": "Eg", "allowed_in": "Raman", "gruneisen_parameter": 1.83, "slope_cm-1_per_GPa": 6.8, "kinetic_energy_and_motion": "O 95%; turns BO₃ groups"}, {"frequency_cm-1": 338, "symmetry": "Eu", "allowed_in": "infrared", "gruneisen_parameter": 1.79, "slope_cm-1_per_GPa": 6.9, "kinetic_energy_and_motion": "O 65%, Sc 29%; stretches Sc–O"}, {"frequency_cm-1": 352, "symmetry": "Au", "allowed_in": "infrared", "gruneisen_parameter": 1.4, "slope_cm-1_per_GPa": 5.7, "kinetic_energy_and_motion": "O 66%, Sc 31%; stretches Sc–O"}, {"frequency_cm-1": 356, "symmetry": "Ag", "allowed_in": "Raman", "gruneisen_parameter": 0.87, "slope_cm-1_per_GPa": 3.6, "kinetic_energy_and_motion": "O 90%"}, {"frequency_cm-1": 371, "symmetry": "Au", "allowed_in": "infrared", "gruneisen_parameter": 1.7, "slope_cm-1_per_GPa": 7.2, "kinetic_energy_and_motion": "O 71%, Sc 21%; stretches Sc–O"}, {"frequency_cm-1": 384, "symmetry": "Eu", "allowed_in": "infrared", "gruneisen_parameter": 1.1, "slope_cm-1_per_GPa": 4.9, "kinetic_energy_and_motion": "Sc 55%, O 41%; stretches Sc–O"}, {"frequency_cm-1": 435, "symmetry": "Ag", "allowed_in": "Raman", "gruneisen_parameter": 1.13, "slope_cm-1_per_GPa": 5.7, "kinetic_energy_and_motion": "O 90%; turns BO₃ groups"}, {"frequency_cm-1": 576, "symmetry": "Eg", "allowed_in": "Raman", "gruneisen_parameter": 0.32, "slope_cm-1_per_GPa": 2.1, "kinetic_energy_and_motion": "O 90%; bends BO₃ groups"}, {"frequency_cm-1": 578, "symmetry": "Eu", "allowed_in": "infrared", "gruneisen_parameter": 0.32, "slope_cm-1_per_GPa": 2.1, "kinetic_energy_and_motion": "O 89%; bends BO₃ groups"}, {"frequency_cm-1": 581, "symmetry": "Au", "allowed_in": "infrared", "gruneisen_parameter": 0.27, "slope_cm-1_per_GPa": 1.8, "kinetic_energy_and_motion": "O 90%; bends BO₃ groups"}, {"frequency_cm-1": 587, "symmetry": "Ag", "allowed_in": "Raman", "gruneisen_parameter": 0.34, "slope_cm-1_per_GPa": 2.3, "kinetic_energy_and_motion": "O 91%; bends BO₃ groups"}, {"frequency_cm-1": 601, "symmetry": "Au", "allowed_in": "infrared", "gruneisen_parameter": 0.3, "slope_cm-1_per_GPa": 2.1, "kinetic_energy_and_motion": "O 89%; bends BO₃ groups"}, {"frequency_cm-1": 610, "symmetry": "Eg", "allowed_in": "Raman", "gruneisen_parameter": 0.31, "slope_cm-1_per_GPa": 2.2, "kinetic_energy_and_motion": "O 90%; bends BO₃ groups"}, {"frequency_cm-1": 613, "symmetry": "Ag", "allowed_in": "Raman", "gruneisen_parameter": 0.31, "slope_cm-1_per_GPa": 2.2, "kinetic_energy_and_motion": "O 88%; bends BO₃ groups"}, {"frequency_cm-1": 618, "symmetry": "Eu", "allowed_in": "infrared", "gruneisen_parameter": 0.32, "slope_cm-1_per_GPa": 2.3, "kinetic_energy_and_motion": "O 89%; bends BO₃ groups"}, {"frequency_cm-1": 749, "symmetry": "Eu", "allowed_in": "infrared", "gruneisen_parameter": -0.09, "slope_cm-1_per_GPa": -0.7, "kinetic_energy_and_motion": "B 78%, O 21%; bends BO₃ groups"}, {"frequency_cm-1": 754, "symmetry": "Au", "allowed_in": "infrared", "gruneisen_parameter": -0.07, "slope_cm-1_per_GPa": -0.6, "kinetic_energy_and_motion": "B 78%, O 21%; bends BO₃ groups"}, {"frequency_cm-1": 764, "symmetry": "Eg", "allowed_in": "Raman", "gruneisen_parameter": -0.03, "slope_cm-1_per_GPa": -0.3, "kinetic_energy_and_motion": "B 77%, O 23%; bends BO₃ groups"}, {"frequency_cm-1": 769, "symmetry": "Ag", "allowed_in": "Raman", "gruneisen_parameter": -0.01, "slope_cm-1_per_GPa": -0.1, "kinetic_energy_and_motion": "B 75%, O 25%; bends BO₃ groups"}, {"frequency_cm-1": 931, "symmetry": "Au", "allowed_in": "infrared", "gruneisen_parameter": 0.25, "slope_cm-1_per_GPa": 2.7, "kinetic_energy_and_motion": "O 98%; stretches B–O symmetrically"}, {"frequency_cm-1": 935, "symmetry": "Eu", "allowed_in": "infrared", "gruneisen_parameter": 0.28, "slope_cm-1_per_GPa": 3.0, "kinetic_energy_and_motion": "O 99%; stretches B–O symmetrically"}, {"frequency_cm-1": 936, "symmetry": "Eg", "allowed_in": "Raman", "gruneisen_parameter": 0.28, "slope_cm-1_per_GPa": 3.1, "kinetic_energy_and_motion": "O 99%; stretches B–O symmetrically"}, {"frequency_cm-1": 946, "symmetry": "Ag", "allowed_in": "Raman", "gruneisen_parameter": 0.26, "slope_cm-1_per_GPa": 2.8, "kinetic_energy_and_motion": "O 99%; stretches B–O symmetrically"}, {"frequency_cm-1": 1196, "symmetry": "Au", "allowed_in": "infrared", "gruneisen_parameter": 0.35, "slope_cm-1_per_GPa": 4.8, "kinetic_energy_and_motion": "B 77%, O 22%; stretches B–O antisymmetrically"}, {"frequency_cm-1": 1199, "symmetry": "Eg", "allowed_in": "Raman", "gruneisen_parameter": 0.36, "slope_cm-1_per_GPa": 4.9, "kinetic_energy_and_motion": "B 75%, O 25%; stretches B–O antisymmetrically"}, {"frequency_cm-1": 1220, "symmetry": "Eu", "allowed_in": "infrared", "gruneisen_parameter": 0.24, "slope_cm-1_per_GPa": 3.4, "kinetic_energy_and_motion": "B 74%, O 25%; stretches B–O antisymmetrically"}, {"frequency_cm-1": 1292, "symmetry": "Eg", "allowed_in": "Raman", "gruneisen_parameter": 0.36, "slope_cm-1_per_GPa": 5.4, "kinetic_energy_and_motion": "B 73%, O 27%; stretches B–O antisymmetrically"}, {"frequency_cm-1": 1292, "symmetry": "Eu", "allowed_in": "infrared", "gruneisen_parameter": 0.48, "slope_cm-1_per_GPa": 7.1, "kinetic_energy_and_motion": "B 73%, O 27%; stretches B–O antisymmetrically"}, {"frequency_cm-1": 1298, "symmetry": "Ag", "allowed_in": "Raman", "gruneisen_parameter": 0.17, "slope_cm-1_per_GPa": 2.6, "kinetic_energy_and_motion": "B 72%, O 27%; stretches B–O antisymmetrically"}, {"frequency_cm-1": 1307, "symmetry": "Au", "allowed_in": "infrared", "gruneisen_parameter": 0.37, "slope_cm-1_per_GPa": 5.6, "kinetic_energy_and_motion": "B 73%, O 27%; stretches B–O antisymmetrically"}, {"frequency_cm-1": 1317, "symmetry": "Ag", "allowed_in": "Raman", "gruneisen_parameter": 0.44, "slope_cm-1_per_GPa": 6.6, "kinetic_energy_and_motion": "B 70%, O 30%; stretches B–O antisymmetrically"}], "bulk_modulus_GPa": 87, "percent_change_of_axes_for_1_percent_of_volume": {"a": 0.39, "c": 0.22}}, "ground_state": {"method": "r²SCAN", "program": "dft", "energy_above_hull_meV_per_atom": 0, "magnetic_order": "none"}, "notes_on_the_results": {"notes": ["A separate calculation of its harmonic spectrum, by frozen waves, found no imaginary mode at its own wavevectors."]}, "run_times": {"this_property": ["r²SCAN relaxation in a fixed cell, 5 runs (32 atoms, 100 k-points): from 15 s (2 steps) to 63 s (5 steps) on 16 vCPUs, summing to 2.5 min.", "r²SCAN DFPT Γ-point phonons with their ground state, 3 runs (32 atoms, 3×3×3 k-mesh): 41 to 47 s each on 16 vCPUs (AMD EPYC), summing to 2.2 min.", "Together these used 76 vCPU-minutes."]}}